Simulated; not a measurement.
{"formula": "Fr2CoF6", "space_group": "Fm-3m", "property": "band gap", "method": {"name": "HSE06, without phonons or spin–orbit coupling, but for the values that name the coupling", "program": "dft", "known_error": "In our tests on 44 magnetic insulators of 3d metals, HSE06 missed the measured gap, mostly an edge of absorption, by 0.7 eV on average, and was usually too wide."}, "notes": ["The least direct gap is taken within one spin.", "Excitations within a partly filled d shell can absorb light far below this gap.", "That is with the moments along c, and is only an estimate, since a magnet's band edges may be other states in the two methods.", "The remaining notes are on the crystal's structure and ground state.", "Nearly all the compounds of Fr from which the hull is built are copies of like elements' compounds, so a missing competing phase is likelier than usual.", "r²SCAN+U can choose the wrong magnetic order, or give one to a crystal that really has none."], "caution": "The crystal's structure or ground state is in some doubt; see the notes after the results.", "values": {"band_gap_eV": 3.71, "gap_type": "indirect", "valence_top_at": "Γ", "conduction_bottom_at": "L", "least_direct_gap_eV": 3.78, "least_direct_gap_at": "Γ", "band_gap_with_spin_orbit_eV": 3.55, "sizes_of_the_largest_moments_within_atomic_spheres_μB": {"Co": 0.93}}, "structure": {"cell": {"a": 9.108}, "sites": [["Fr", "8c", 0.25, 0.25, 0.25], ["Co", "4a", 0, 0, 0], ["F", "24e", 0.1968, 0, 0]], "relaxed_in": "r²SCAN+U (U = 2.3 eV on Co)", "starting_structure": "a guess, made by putting other elements into another crystal's structure, with its cell estimated from like compounds, by learned potentials and a fit to DFT's volumes"}, "ground_state": {"method": "r²SCAN+U", "program": "dft", "energy_above_hull_meV_per_atom": 0, "band_gap_eV": 2.18, "band_gap_with_spin_orbit_eV": 2.02, "magnetic_order": "ferromagnetic", "kind_of_order_is_decided_in_this_method": false}, "notes_on_the_results": {"notes": ["Both edges belong to the minority spin.", "The gap with spin–orbit coupling is HSE06's, less the 0.16 eV that the coupling takes from the gap in r²SCAN+U on this structure.", "The remaining notes are on the crystal's structure and ground state.", "The magnetic order is undecided, since the lowest states are too close to rank with confidence.", "The gap depends on the order: in r²SCAN+U and on the same k-points, another state, with opposed spins and no net moment, has a gap that is 0.08 eV wider."]}, "run_times": {"this_property": ["HSE06 single point with band energies (9 atoms, 50 k-points, bands at 2 k-points, spin-polarised): 38 s on 16 vCPUs (Intel Xeon)."]}}